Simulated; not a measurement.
{"formula": "In3GaBr6", "space_group": "Cmc2_1", "property": "electric field gradients and quadrupole couplings", "method": {"name": "r²SCAN+rVV10", "program": "dft", "known_error": "In our tests on 74 crystals, 83 quadrupole couplings of various elements lay typically 10% from the measured ones, and within 25% four times in five, though small ones can be far off."}, "notes": ["The gradients are for atoms at rest. Vzz is the tensor's principal value of largest size. A coupling is the size of eQVzz/h, for the isotope's tabulated quadrupole moment Q (Stone, IAEA, INDC(NDS)-0833, 2021). A site's number counts its element's sites in the structure's order.", "Spin–orbit coupling is left out, which can move the gradients at and beside In. In our tests it moved some heavy elements' by next to nothing, and Bi's in Bi₂Se₃ by over half.", "The remaining notes are on the crystal's structure and ground state.", "The gap of a halide in r²SCAN+rVV10 is typically 25 to 35% too narrow, by our tests."], "caution": "Some of these results are doubtful; see the notes after them.", "structure": {"cell": {"a": 11.3, "b": 16.579, "c": 7.456}, "sites": [["In", "4a", 0, 0.0909, 0], ["In", "8b", 0.1678, 0.408, 0.07], ["Ga", "4a", 0, 0.2834, 0.5987], ["Br", "4a", 0, 0.2329, 0.3091], ["Br", "4a", 0, 0.4257, 0.5796], ["Br", "8b", 0.1703, 0.2436, 0.7543], ["Br", "8b", 0.1806, 0.0202, 0.2897]], "relaxed_in": "r²SCAN+rVV10", "starting_structure": "a calculated one from the Alexandria database"}, "values": {"sites": {"In1": {"Vzz_1e21_V_per_m2": 1.29, "asymmetry": 0.07, "isotope": "115In", "quadrupole_coupling_size_MHz": 24.1, "highest_NQR_line_MHz": 4.02}, "In2": {"Vzz_1e21_V_per_m2": -7.36, "asymmetry": 0.75, "isotope": "115In", "quadrupole_coupling_size_MHz": 137, "highest_NQR_line_MHz": 21.8}, "Ga": {"Vzz_1e21_V_per_m2": 1.79, "asymmetry": 0.89, "isotope": "69Ga", "quadrupole_coupling_size_MHz": 7.39, "highest_NQR_line_MHz": 4.16}, "Br1": {"Vzz_1e21_V_per_m2": 40.9, "asymmetry": 0.09, "Vzz_axis": "towards a neighbouring Ga", "isotope": "79Br", "quadrupole_coupling_size_MHz": 305, "highest_NQR_line_MHz": 153}, "Br2": {"Vzz_1e21_V_per_m2": 36.7, "asymmetry": 0.02, "Vzz_axis": "towards a neighbouring Ga", "isotope": "79Br", "quadrupole_coupling_size_MHz": 274, "highest_NQR_line_MHz": 137}, "Br3": {"Vzz_1e21_V_per_m2": 35.4, "asymmetry": 0.24, "Vzz_axis": "towards a neighbouring Ga", "isotope": "79Br", "quadrupole_coupling_size_MHz": 264, "highest_NQR_line_MHz": 133}, "Br4": {"Vzz_1e21_V_per_m2": -7.93, "asymmetry": 0.66, "Vzz_axis": "at 87° to its shortest bond (to In)", "isotope": "79Br", "quadrupole_coupling_size_MHz": 59.2, "highest_NQR_line_MHz": 31.7}}}, "ground_state": {"method": "r²SCAN+rVV10", "program": "dft", "energy_above_hull_meV_per_atom": 47, "magnetic_order": "none"}, "notes_on_the_results": {"notes": ["By Löwdin's projections, Br1's p orbital along the axis of Vzz holds 1.52 electrons, and the two across it 1.89 each on average; Br2's p orbital along the axis of Vzz holds 1.54 electrons, and the two across it 1.88 each on average; Br3's p orbital along the axis of Vzz holds 1.55 electrons, and the two across it 1.86 each on average. These counts move charge from anions to cations, so they compare only between sites with like neighbours, and to about 0.03 electron. In our tests such counts followed large changes of a gradient, but not always those of about 10%.", "Where the asymmetry is near 1, Vzz's sign and axis say little.", "The remaining notes are on the crystal's structure and ground state.", "The crystal's relaxation moved far from the starting structure.", "The crystal's strongest bonds, judged by their lengths, formed chains before its relaxation, and now form a three-dimensional network."]}, "run_times": {"this_property": ["r²SCAN+rVV10 single point with electric field gradients (20 atoms, 75 k-points): 34 s on 16 vCPUs (Intel Xeon).", "r²SCAN+rVV10 single point (20 atoms, 75 k-points): 51 s on 16 vCPUs (Intel Xeon).", "Together these used 23 vCPU-minutes."]}}